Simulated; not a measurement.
{"series": "Capture at the levels of Ga_Si–v_Ge in SiGe, ordered as zinc blende (the real alloy is random)", "what_changes": "the charge", "about": "These values are gathered from the members' own records, and the series may have further members that aren't given here. A pair of members is compared in the methods that have both. The methods disagree on it if two put it in opposite orders, each by more than any stated margin, and it's otherwise too close to tell if one is within that margin. Signs are counted likewise. A percentage is null where the mean size is within the margin. Agreement between methods doesn't show that they're right.", "quantities": [{"quantity": "the level above the valence band, in eV", "methods_and_checks": ["DFT, in supercells of 120 to 224 sites, with the screened hybrid HSE06, r²SCAN with 1/ε∞ of exact exchange (DD-r²SCAN), the middle-range hybrid HISS and plain r²SCAN. Each has its own band edges and its own curves, along the line between the two charges' minima. A small v is a vacancy. HSE06's levels passed their lab check, missing 55 measured ones, mostly in Si, Ge and GaN, by 0.13 eV on average (10% of the gap), while HISS's and r²SCAN's failed it. HSE06's differences within a host missed by 0.14 eV, nearly their own mean size, its only three in oxides were about 0.4 eV too shallow, and no gate oxide or silicon nitride was checked."], "members": [{"member": "(+1/0)", "note": "Its own record has further notes. It's outside the gap in r²SCAN. The search for starts, in HSE06 or r²SCAN, met a state well under its own lowest Ga_Si–v_Ge(+1), at this charge or another, in which the host had rearranged further or another defect had formed. That state wasn't taken as a start. The search for starts, in HSE06 or r²SCAN, met a state well under its own lowest Ga_Si–v_Ge(0), at this charge or another, in which the host had rearranged further or another defect had formed. That state wasn't taken as a start.", "HSE06": 0.07, "DD-r²SCAN": 0.06, "HISS": 0.18, "r²SCAN": -0.03}, {"member": "(0/-1)", "note": "Its own record has further notes. The search for starts, in HSE06 or r²SCAN, met a state well under its own lowest Ga_Si–v_Ge(0), at this charge or another, in which the host had rearranged further or another defect had formed. That state wasn't taken as a start. The search for starts, in HSE06 or r²SCAN, met a state well under its own lowest Ga_Si–v_Ge(-1), at this charge or another, in which the host had rearranged further or another defect had formed. That state wasn't taken as a start.", "HSE06": 0.43, "DD-r²SCAN": 0.4, "HISS": 0.56, "r²SCAN": 0.27}], "agreement": {"margin": 0.03, "all methods": {"on_each_member's_sign": {"disagree": 0}, "on_each_pair's_order": {"disagree": 0}}, "DD-r²SCAN against HSE06": {"on_each_member's_sign": {"agree": 2, "disagree": 0}, "on_each_pair's_order": {"disagree": 0}, "mean_difference": -0.02, "mean_absolute_difference_as_percent_of_the_mean_size": 8.0, "mean_absolute_difference_in_changes_between_members_as_percent_of_their_mean_size": 5.6}, "HISS against HSE06": {"on_each_member's_sign": {"agree": 2, "disagree": 0}, "on_each_pair's_order": {"disagree": 0}, "mean_absolute_difference_as_percent_of_the_mean_size": 48.0, "mean_absolute_difference_in_changes_between_members_as_percent_of_their_mean_size": 5.6}, "r²SCAN against HSE06": {"on_each_member's_sign": {"disagree": 0}, "on_each_pair's_order": {"disagree": 0}, "mean_difference": -0.13, "mean_absolute_difference_as_percent_of_the_mean_size": 52.0, "mean_absolute_difference_in_changes_between_members_as_percent_of_their_mean_size": 16.7}}}, {"quantity": "the mean of the two charges' relaxation energies, in eV", "methods_and_checks": ["DFT, in supercells of 120 to 224 sites, with the screened hybrid HSE06, r²SCAN with 1/ε∞ of exact exchange (DD-r²SCAN), the middle-range hybrid HISS and plain r²SCAN. Each has its own band edges and its own curves, along the line between the two charges' minima. A small v is a vacancy. These missed their lab check: 20 in HSE06, mostly in GaN, were too large by 0.17 eV on average (53% of their mean), as an offset and not a factor, though changes within a host were good to 28%."], "members": [{"member": "(+1/0)", "note": "Its own record has further notes.", "HSE06": 0.13, "DD-r²SCAN": 0.1, "r²SCAN": 0.06}, {"member": "(0/-1)", "note": "Its own record has further notes.", "HSE06": 0.17, "DD-r²SCAN": 0.13, "HISS": 0.18, "r²SCAN": 0.08}]}, {"quantity": "the classical barrier to capturing a hole, in eV, where the level is in the gap and the curves give one under 2.5", "methods_and_checks": ["DFT, in supercells of 120 to 224 sites, with the screened hybrid HSE06, r²SCAN with 1/ε∞ of exact exchange (DD-r²SCAN), the middle-range hybrid HISS and plain r²SCAN. Each has its own band edges and its own curves, along the line between the two charges' minima. A small v is a vacancy. These missed their lab check: half of 16 in HSE06 were 0.12 to 2.3 eV where the measured activation energy is under 0.09, so a high one doesn't show that the real capture is slow."], "members": [{"member": "(+1/0)", "note": "Its own record has further notes.", "HSE06": 0.01, "DD-r²SCAN": 0.01, "HISS": 0.0}, {"member": "(0/-1)", "note": "Its own record has further notes. HSE06's is 0.2 to 0.7, by where the extension begins. HISS's rests on an extended curve. In HSE06 the range of the hole's barrier includes an extension from a point at which two orbitals seem to mix, which tends to be too high."}]}]}